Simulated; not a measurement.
{"subject": "Segregation of O as an interstitial to the (131) twin boundary of TiSi2 (C54)", "series": ["Guests as interstitials at the (131) twin boundary of TiSi2 (C54), in which the guest changes", "O as an interstitial at the grain boundaries of TiSi2 (C54), in which the boundary changes"], "method": "Plane-wave PAW r²SCAN, at a cutoff of 540 eV, with no spin–orbit coupling, zero-point energy or entropy. The periodic cell has 144 sites and one guest for every 0.73 nm² of the boundary, 8.3 Å from its images. Its size is fixed, and its second boundary, whose atoms are held, is 13.7 Å away. The learned potential PET-MAD proposed forms at the boundary from 66 starts. r²SCAN relaxed 6 of those forms, mostly the likeliest to be lowest. The perfect crystal, in a cell of 96 sites, was searched likewise. Throughout, the perfect crystal included, the guest is an added atom. It may prefer another sort of site, which isn't compared here. A guest beside a vacancy wasn't tried, and a large one may lie lower there. Relaxations ran to 0.015 eV/Å, looser than the program's default, on 5 k-points with a Gaussian smearing of 0.25 eV. Each energy is a single point on 27 k-points, at a smearing of 0.15 eV, with a search for lower electronic states, extrapolated to no smearing. In those the program solves a few k-points and interpolates to the rest, which isn't its default, and the search's trials take a coarser mesh. The other cells' meshes are about as dense. The other methods are such single points on r²SCAN's lowest structures, scaled to their own volume of TiSi2: PBEsol (510 eV, lengths × 0.996) and RPBE (510 eV, lengths × 1.0114). Neighbours are an element's atoms up to 1.25 times as far as its nearest. A segregation energy is a form's energy less that of the guest's lowest form in the perfect crystal, so a negative one means that the boundary binds it. Whether the guest would dissolve or precipitate isn't tested.", "known_errors": "In our tests on 6 cases in conducting compounds, twice the area moved the lowest segregation energy by 0.03 eV on average (3% of the mean size, and at most 0.05 eV), and the change in the work of separation by 0.02 eV on average (2% of the mean size, and at most 0.03 eV). Harder searches on other potentials found a form over 0.05 eV lower, in the bulk or at the boundary, in 1 of 20 random cases, and on the faces in 1 of 20. The wider cells were of NiAl, RuAl and TiN, the searches were in those, ZrN and TaN, and neither had a silicide or an antisite. An added guest in a conducting compound has many forms. ", "lab_check": "Too few measurements could be compared to pass or fail our segregation energies in conducting compounds. Against the only one, a loosely measured free energy in NiAl, r²SCAN bound the guest too strongly, by 438% of the measured size.", "clean_boundary": {"method": "r²SCAN", "crystal": "C54", "disorientation_deg": 66.71, "energy_J_m2": 0.543, "excess_volume_A": -0.03, "work_of_separation_J_m2": 3.09, "roomiest_hole_radius_A": 1.89, "roomiest_hole_radius_in_the_bulk_A": 1.74, "repeat_in_coincidence_cells": 1, "found_by": "A search of 1,175 trials on interatomic potentials, ranked by the learned PET-MAD, varied the grains' slide, the boundary's number of atoms and its repeat, at the crystal's composition. r²SCAN relaxed the lowest candidates, and this is the lowest of those that ended soundly, or the simplest that ties with it."}, "in_the_perfect_crystal": [{"form": "interstitial", "r²SCAN": {"nearest_site_of_the_clean_cell_A": 1.44, "guest_to_neighbours_A": {"Si": [1.75, 1.76], "Ti": [1.94, 2.35, 2.35]}, "guest_Voronoi_volume_A3": 9.5, "largest_move_of_the_host_A": 0.37, "guest_Bader_charge_e": -1.71}}, {"form": "interstitial", "r²SCAN": {"nearest_site_of_the_clean_cell_A": 1.26, "guest_to_neighbours_A": {"Si": [1.68, 1.68], "Ti": [2.24, 2.24]}, "guest_Voronoi_volume_A3": 9.8, "largest_move_of_the_host_A": 0.45, "guest_Bader_charge_e": -1.77, "above_the_lowest_eV": 0.04}}], "at_the_boundary": [{"form": "interstitial, 0.4 Å from the plane", "such_places_per_nm2": 2.74, "r²SCAN": {"nearest_site_of_the_clean_cell_A": 1.62, "guest_to_neighbours_A": {"Si": [1.77, 1.81], "Ti": [2.05, 2.05]}, "guest_Voronoi_volume_A3": 9.5, "largest_move_of_the_host_A": 0.27, "guest_Bader_charge_e": -1.69, "segregation_energy_eV": -1.13}}, {"form": "interstitial, 0.4 Å from the plane", "such_places_per_nm2": 2.74, "r²SCAN": {"nearest_site_of_the_clean_cell_A": 1.17, "guest_to_neighbours_A": {"Si": [1.65], "Ti": [1.93, 1.98, 2.07]}, "guest_Voronoi_volume_A3": 10.1, "largest_move_of_the_host_A": 0.62, "guest_Bader_charge_e": -1.56, "segregation_energy_eV": -0.88}}, {"form": "interstitial, 1.8 Å from the plane", "such_places_per_nm2": 2.74, "r²SCAN": {"nearest_site_of_the_clean_cell_A": 1.33, "guest_to_neighbours_A": {"Si": [1.73, 1.76], "Ti": [2.04, 2.1]}, "guest_Voronoi_volume_A3": 10.0, "largest_move_of_the_host_A": 0.72, "guest_Bader_charge_e": -1.7, "segregation_energy_eV": -0.57}}, {"form": "interstitial, 0.4 Å from the plane", "such_places_per_nm2": 2.74, "r²SCAN": {"nearest_site_of_the_clean_cell_A": 1.03, "guest_to_neighbours_A": {"Si": [1.76, 1.81], "Ti": [2.03, 2.21, 2.22]}, "guest_Voronoi_volume_A3": 9.4, "largest_move_of_the_host_A": 0.75, "guest_Bader_charge_e": -1.71, "segregation_energy_eV": -0.49}}, {"form": "interstitial, 0.5 Å from the plane", "such_places_per_nm2": 2.74, "r²SCAN": {"nearest_site_of_the_clean_cell_A": 1.4, "guest_to_neighbours_A": {"Si": [1.71, 1.75], "Ti": [2.07, 2.13]}, "guest_Voronoi_volume_A3": 9.7, "largest_move_of_the_host_A": 0.33, "guest_Bader_charge_e": -1.74, "segregation_energy_eV": -0.48}}, {"form": "interstitial, 0.2 Å from the plane", "such_places_per_nm2": 2.74, "r²SCAN": {"nearest_site_of_the_clean_cell_A": 1.42, "guest_to_neighbours_A": {"Si": [1.78, 1.81, 1.81], "Ti": [2.19]}, "guest_Voronoi_volume_A3": 9.7, "largest_move_of_the_host_A": 0.36, "guest_Bader_charge_e": -1.81, "segregation_energy_eV": -0.4}}], "lowest_form": {"segregation_energy_eV": {"r²SCAN": -1.13, "PBEsol": -1.16, "RPBE": -1.07}, "agreement": "The methods agree on the sign. In r²SCAN, PBEsol and RPBE the boundary binds the guest. They span 0.09 eV, or 8% of the largest."}, "cohesion": {"method": "The cell is parted at the weakest cut that was found for the clean boundary (others may be as weak) by 13 Å of vacuum, with a dipole correction, and relaxed. The change in the work of separation is the guest's energy on the faces less that in its lowest form at the boundary (Rice and Wang's measure), so a positive one strengthens it and a negative one embrittles it. This is ideal brittle parting, with no plasticity, and it matters only as far as the guest gathers there. r²SCAN relaxed 3 of the potential's forms on the faces.", "lab_check": "Too few measurements could be compared to pass or fail our changes to cohesion in conducting compounds. r²SCAN had the right sign for 0 of 2 guests that mechanical tests find to strengthen NiAl's boundaries, or for 2 of 2 with the guest left where the cut finds it. No other compound was checked.", "with_the_guest_in_its_lowest_form_on_or_just_under_either_face": {"form": "added, 0.9 Å beyond the outermost plane of a face that ends in Si and Ti", "r²SCAN": {"guest_to_neighbours_A": {"Si": [1.68], "Ti": [2.04, 2.08]}, "largest_move_of_the_host_A": 0.17, "guest_Bader_charge_e": -1.51, "change_in_work_function_eV": 0.07, "segregation_energy_eV": -3.31}, "change_in_work_of_separation_eV_per_guest": {"r²SCAN": -2.18, "PBEsol": -2.11, "RPBE": -2.23}, "at_this_coverage": {"r²SCAN": {"J_m2": -0.48, "percent_of_the_clean_work": -15.5}}, "agreement": "The methods agree on the sign. In r²SCAN, PBEsol and RPBE it lowers the work of separation of the boundary. They span 0.12 eV, or 5% of the largest."}, "with_the_guest_left_where_that_cut_finds_it": "the same form"}, "structure": {"about": "The lowest form at the boundary, relaxed in r²SCAN, in Å, from the guest outwards. The boundary is normal to z.", "cell": [[6.264, 7.484, 0.0], [-3.506, 7.484, 0.0], [0.0, 0.0, 27.433]], "atoms": "O 0.00 0.00 0.00; Si -1.12 0.27 -1.35; Si 1.09 1.18 0.85; Ti -1.38 0.59 1.40; Ti 1.34 -0.39 -1.51; Si -0.18 -1.90 1.51; Si 0.09 2.31 -1.60; Si -0.01 -2.69 -1.06; Si 2.30 -1.56 0.85; Si -2.62 -1.57 0.84; Ti 1.16 -0.48 3.06; Ti -2.37 2.46 -0.97; Ti 0.01 3.54 0.79; Ti 2.51 2.46 -0.95; Si -0.05 1.98 3.12; Ti -1.18 -1.54 -3.18; Ti 3.52 0.63 1.39; Si 0.06 0.60 -3.80; Ti -3.54 -0.38 -1.48; Si 2.41 -2.82 -1.34; Si 3.78 0.10 -1.13; Si -1.28 -0.88 3.72; Si -2.48 -2.86 -1.38; Si -3.83 1.11 0.77; Ti -1.37 -3.95 0.78; Si 2.51 0.97 -3.30; Si -2.44 0.97 -3.38; Si 2.49 3.16 1.52; Si 1.27 -1.93 -3.84; Si 2.41 1.68 3.62; Si -2.48 1.66 3.64; Si 1.08 -4.41 1.53; Ti -3.73 -0.48 3.04; Si 2.33 -2.94 3.05; Si -2.54 -2.93 3.08; Si 1.37 3.50 -3.27; Ti -0.11 -3.39 3.67; Ti -1.08 3.09 -3.85; Si -0.02 -4.01 -3.24; Si 1.38 4.85 -1.04; Si 3.60 -0.88 3.70; Si -0.02 0.51 5.36; Si -3.62 -1.91 -3.83; Ti 1.26 4.12 3.63; Si -1.29 -5.34 -1.54; Si 1.14 -2.02 5.42; Si 1.19 5.73 1.34; Ti 1.35 1.95 -5.53; Si -2.36 -0.54 -5.51; Si 2.53 -0.53 -5.49; Ti 0.09 -0.92 -6.09; Ti -1.19 2.98 5.39; Ti -2.46 -4.40 -3.84; Ti 2.43 0.12 5.93; Ti -2.45 0.12 5.95; Si -1.09 1.55 -6.15; Si -1.19 -3.05 -5.56; Si -1.42 -5.49 3.12; Si -1.30 -2.36 5.92; Si 1.25 2.60 5.97; Ti 0.20 5.94 -3.18; Si -3.75 -2.02 5.41; Si 1.25 -3.39 -6.06; Si 0.18 4.44 -5.56; Si 3.79 1.55 -6.15; Ti -2.57 -4.50 5.38; Si -0.13 -4.89 5.97; Ti -0.03 -1.00 7.66; Si 2.63 4.09 -6.06; Si 0.08 5.13 5.91; Ti -0.03 -5.54 -5.54; Si -1.19 1.47 7.69; Si 1.36 0.41 -7.85; Si -1.33 -6.89 -3.82; Si 0.18 2.95 -7.78; Si 1.26 1.13 8.19; Si -1.08 0.08 -8.34; Ti -2.37 -2.06 -7.82; Si 1.15 -3.48 7.61; Ti 2.51 -2.06 -7.82; Si -3.53 0.41 -7.85; Si 3.70 1.47 7.69; Si 2.42 -1.40 8.26; Si 0.07 -2.45 -8.38; Si -2.47 -1.40 8.26; Si -1.39 -6.97 5.36; Si 2.53 4.01 7.61; Ti 0.09 3.61 8.22; Ti -2.26 2.56 -8.36; Si -3.63 1.12 8.20; Ti 1.47 6.56 -6.10; Si -1.20 -4.54 -7.79; Ti 2.63 2.56 -8.36; Si 3.80 0.08 -8.34; Ti -1.29 -3.88 8.23; Si 1.45 5.03 -8.39; Si -1.20 0.00 9.92; Ti 1.35 6.48 7.66; Si 1.33 -1.08 -10.05; Ti 0.17 1.41 -10.11; Si 0.00 -2.51 9.95; Ti -2.36 2.48 9.92; Ti 2.53 2.48 9.91; Si 3.69 0.00 9.92; Ti 1.25 -0.37 10.54; Si 0.08 2.10 10.51; Si -3.55 -1.08 -10.05; Si -0.97 3.87 -10.12; Ti -1.10 -1.48 -10.72; Si -2.28 0.98 -10.67; Si -2.35 -3.62 -10.12; Si 2.61 0.98 -10.67; Si -2.43 -2.87 10.45; Si 2.45 -2.87 10.44; Ti -3.63 -0.37 10.54; Si 1.38 4.97 9.95; Si 1.48 3.54 -10.61; Si 0.10 -3.95 -10.61; Ti -1.20 -6.07 -10.11; Si -1.30 -5.39 10.51; Ti 0.27 6.01 -10.72; Si 0.23 -0.20 -12.41; Ti -1.24 -1.54 12.29; Si -1.03 2.42 -12.21; Si -2.35 0.92 12.34; Si 2.54 0.92 12.34; Si 0.06 0.72 12.67; Ti 1.39 -2.58 -12.37; Si 1.35 3.41 12.21; Si 1.19 -2.02 12.56; Si -0.02 -4.08 12.21; Si -2.26 -0.39 -12.89; Ti -3.49 -2.58 -12.37; Ti 1.43 2.00 -12.92; Si 2.63 -0.39 -12.89; Ti -1.07 3.09 12.75; Si -3.70 -2.02 12.56; Si -4.65 -0.20 -12.41; Si -1.02 -3.10 -12.93; Si -2.41 -5.06 -12.21; Ti 0.14 5.94 12.29; Si 0.36 4.38 -12.93; Ti -2.45 -4.39 12.75; Ti 0.05 -5.49 -12.92; Si -1.31 -6.77 12.67"}, "run_times": ["relaxations with the learned potential PET-MAD, which propose the guest's sites, 3 runs (96 to 144 atoms): 152 to 288 s each on 16 vCPUs (AMD EPYC).", "r²SCAN relaxation, 25 runs (96 to 145 atoms): 93 to 570 s each on 8 vCPUs (AMD EPYC, Intel Xeon).", "r²SCAN single point, with a search for lower electronic states, in the DFT code, 3 runs (96 to 97 atoms): 325 to 349 s each on 8 vCPUs (AMD EPYC).", "PBEsol stresses of the perfect crystal, for its lattice, in the DFT code (6 atoms): 76 s on 16 vCPUs (AMD EPYC).", "PBEsol single point, with a search for lower electronic states, in the DFT code, 2 runs (96 to 97 atoms): 181 to 206 s each on 8 vCPUs (AMD EPYC).", "RPBE stresses of the perfect crystal, for its lattice, in the DFT code (6 atoms): 59 s on 16 vCPUs (AMD EPYC).", "RPBE single point, with a search for lower electronic states, in the DFT code, 2 runs (96 to 97 atoms): 165 to 172 s each on 8 vCPUs (AMD EPYC).", "r²SCAN single point, with a search for lower electronic states, in the DFT code, 9 runs (144 to 145 atoms): 32 to 69 s each on one H200.", "PBEsol single point, with a search for lower electronic states, in the DFT code, 4 runs (144 to 145 atoms): 21 to 36 s each on one H200.", "RPBE single point, with a search for lower electronic states, in the DFT code, 4 runs (144 to 145 atoms): 19 to 35 s each on one H200."]}